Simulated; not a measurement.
{"formula": "Sr2ZnIrO6", "space_group": "P-1", "property": "magnetic ground state among collinear orders", "method": {"name": "r²SCAN", "program": "dft", "known_error": "On insulators without a U in our tests, it told rightly whether a magnet has a net moment or is an antiferromagnet in 124 of 135, missed measured ordered moments by 0.4 μB on average, and gave an order to 9 of 22 that really have none. Its competing phases and elements may have used any of our builds. Put on one zero, their energies agreed within 0.13 meV per atom in nine of ten, but about one magnetic run in fifty ended in another state."}, "notes": ["The moments are spins alone, and a site's is that within a sphere whose radius is about 0.4 of its atom's shortest bond. That holds only a third to three quarters of a 4d or 5d ion's spin.", "A label such as O3 counts that element's sites, in the structure's order.", "The values with spin–orbit coupling rest on a further run, with no atom moved and the spins started along c. All the others leave it out.", "The magnetic orders were compared without spin–orbit coupling, which is strong on Ir, and can change which is lowest."], "caution": "Some of these results are doubtful; see the notes after them.", "structure": {"cell": {"a": 5.549, "b": 5.554, "c": 5.59, "alpha": 60.51, "beta": 60.4, "gamma": 89.93}, "sites": [["Sr", "2i", 0.2484, 0.7484, 0.5006], ["Zn", "1a", 0, 0, 0], ["Ir", "1e", 0.5, 0.5, 0], ["O", "2i", 0.2172, 0.3005, 0.9987], ["O", "2i", 0.2474, 0.2741, 0.481], ["O", "2i", 0.3113, 0.7948, 0.9765]], "relaxed_in": "r²SCAN", "starting_structure": "a calculated one from the Alexandria database"}, "values": {"magnetic_order": "antiferromagnetic", "kind_of_order_is_decided_in_this_method": true, "net_moment_μB_per_formula_unit": 0.0, "site_moments_μB": {"Ir": [1.14, -1.14], "O3": [0.18, -0.18], "O2": [0.16, -0.16], "O1": [0.18, -0.18]}, "with_spin_orbit": {"sizes_of_spin_moments_μB": {"Ir": 1.07, "O": 0.16}}, "without_it_on_the_same_k_points": {"sizes_of_spin_moments_μB": {"Ir": 1.14, "O": 0.17}}, "list_of_orders": [{"order": "the ground state's order (spins opposed in 2/3 of the Ir–Ir pairs at 5.57 Å, half at 5.59 Å and all at 5.65 Å)", "energy_meV_per_magnetic_atom": -48}, {"order": "spins opposed in 2/3 of the Ir–Ir pairs at 5.57 Å, all at 5.59 Å and none at 5.65 Å", "energy_meV_per_magnetic_atom": -40}, {"order": "spins opposed in 2/3 of the Ir–Ir pairs at 5.57 Å, half at 5.59 Å and none at 5.65 Å", "energy_meV_per_magnetic_atom": -39}, {"order": "spins opposed in none of the Ir–Ir pairs at 5.57 Å, all at 5.59 Å and all at 5.65 Å", "energy_meV_per_magnetic_atom": -34}, {"order": "parallel spins", "energy_meV_per_magnetic_atom": 0}]}, "ground_state": {"method": "r²SCAN", "program": "dft", "energy_above_hull_meV_per_atom": 0}, "notes_on_the_results": {"notes": ["By their coarse meshes of k-points, the list's energies can be several meV off.", "The crystal's relaxation began in space group C2/m with 10 atoms in the primitive cell, and didn't keep that symmetry.", "Spins are parallel out to 5.55 Å, and opposed in all of the Ir–Ir pairs at 5.60 Å and in all at 5.63 Å. The spins form alternating (001) layers, 4.0 Å apart.", "This is the lowest state found from seven collinear starts. The list's distances and energies, per Ir, are from rougher runs with fewer k-points, on the structure relaxed from parallel spins. With the two compared states relaxed and with the full k-points, this state lies 51 meV per Ir below parallel spins. The list leaves out further states, from −29 up.", "Without a U, the gap in r²SCAN of a compound with moments on an open d shell can be several times too narrow."]}}